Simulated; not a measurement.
{"formula": "Cu4HgF12", "space_group": "Immm", "property": "altermagnetism and spin splitting", "method": {"name": "r²SCAN", "program": "The DFT code and BoltzTraP2 26.3.1", "known_error": "Its classing of a given order agreed with a second analysis for all 137 antiferromagnets in our tests, and r²SCAN overstated the largest splitting by 40% in the one metal that we set against photoemission (Yang et al., arXiv:2405.12575)."}, "notes": ["These values belong to the calculated collinear order, which may well not be the real one, and another order would have others.", "An element's sites are numbered as they come in the structure.", "The remaining notes are on the crystal's structure and ground state.", "Without a U, r²SCAN can turn an insulating oxide or halide with moments into a metal.", "r²SCAN can give a metal moments that are too large, or that the real one lacks, and can choose the wrong order."], "structure": {"cell": {"a": 7.361, "b": 7.502, "c": 7.92}, "sites": [["Cu", "8k", 0.25, 0.25, 0.25], ["Hg", "2a", 0, 0, 0], ["F", "8l", 0, 0.2955, 0.2734], ["F", "8m", 0.1968, 0, 0.258], ["F", "8n", 0.212, 0.2304, 0]], "relaxed_in": "r²SCAN", "starting_structure": "a calculated one from the Alexandria database"}, "values": {"is_altermagnet": true, "largest_spin_moment_within_a_sphere_μB": 0.95, "wave_type": "d", "mean_splitting_in_the_top_1_eV_of_filled_states_eV": 0.01, "mean_splitting_in_the_bottom_1_eV_of_empty_states_eV": 0.005, "largest_splitting_in_those_filled_states_eV": 0.059, "largest_spin_polarisation_of_a_current_percent": null, "is_clearly_below_other_sorts_of_order": null, "best_other_order_less_best_altermagnet_meV_per_magnetic_atom": 5.0}, "ground_state": {"method": "r²SCAN", "program": "dft", "energy_above_hull_meV_per_atom": 3, "magnetic_order": "antiferromagnetic"}, "notes_on_the_results": {"notes": ["In the calculated order, spins are opposed in all of the Cu–Cu pairs at 3.68 Å and in all at 3.75 Å. The real crystal's pattern can be another.", "It is an altermagnet, of d-wave type. No translation or inversion takes one spin's atoms to the other's, but a twofold rotation does. So the two spins' bands are split, with a sign that changes across two surfaces through Γ. Of the orders that were searched, the best that isn't an altermagnet lies 5 meV per Cu higher. That compares the best order of each sort on the structure and k-points of the search's rougher runs, and so leaves out what each gains by relaxing. An order that alternates from cell to cell is no altermagnet. For each of the 4 distinct ways to double the cell, the one that is most like this order was also run, with no atom moved from this order's own relaxed structure. The lowest of those, which alternates across the (011) planes, lies 43 meV per Cu higher. The energy that is given for the best other order counts the lowest of the doubled cells too.", "The splittings leave out spin–orbit coupling, and are between each band and the same band of the other spin at its k-point. A mean splitting is over a mesh of 1,009 k-points that is skewed to keep off the planes where symmetry allows no splitting. The largest splitting found in the top 1 eV of the filled states is 0.059 eV, between −0.95 and −0.89 eV from the Fermi level, at the zone-boundary point k = (0.5, 0.5, 0). Bands are paired in order of energy, which understates a splitting where they cross. By BoltzTraP2, at 300 K and with one relaxation time for both spins, a current is polarised by 1% at most, which is less than the k-mesh resolves. Here k is in the reciprocal axes of the conventional cell.", "Its class and wave type belong to the distorted crystal, and can be others in space group I4/mmm, with which the relaxation began.", "The remaining notes are on the crystal's structure and ground state.", "The crystal's relaxation began in space group I4/mmm with 17 atoms in the primitive cell, and didn't keep that symmetry."]}, "run_times": {"this_property": ["r²SCAN single point with band energies (17 atoms, 500 k-points, bands at 504 k-points, spin-polarised): 45 s on 16 vCPUs (AMD EPYC).", "BoltzTraP2, band interpolation and Boltzmann transport for one spin (17 atoms, 3 bands, 282 irreducible k-points): 2 s on 16 vCPUs (AMD EPYC).", "r²SCAN single point, 5 runs (spin-polarised): from 19 s (17 atoms, 6×6×6 k-mesh) to 57 s (34 atoms, 108 k-points) on 16 vCPUs (Intel Xeon), summing to 3.0 min.", "Together these used 61 vCPU-minutes."]}}